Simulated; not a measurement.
{"formula": "CuAsS2", "space_group": "Pnma", "property": "electric field gradients and quadrupole couplings", "method": {"name": "r²SCAN+rVV10", "program": "dft", "known_error": "In our tests on 74 crystals, 83 quadrupole couplings of various elements lay typically 10% from the measured ones, and within 25% four times in five, though small ones can be far off."}, "notes": ["The gradients are for atoms at rest. Vzz is the tensor's principal value of largest size. A coupling is the size of eQVzz/h, for the isotope's tabulated quadrupole moment Q (Stone, IAEA, INDC(NDS)-0833, 2021). A site's number counts its element's sites in the structure's order.", "The remaining notes are on the crystal's structure and ground state.", "r²SCAN+rVV10 puts Cu's and Ag's filled d levels too high, so such a compound's gap is typically 0.6 to 1.1 eV too narrow, and can close."], "caution": "Some of these results are doubtful; see the notes after them.", "values": {"sites": {"Cu": {"Vzz_1e21_V_per_m2": -1.33, "asymmetry": 0.83, "Vzz_axis": "at 70° to its shortest bond (to S)", "isotope": "63Cu", "quadrupole_coupling_size_MHz": 7.07, "highest_NQR_line_MHz": 3.92}, "As": {"Vzz_1e21_V_per_m2": -18.7, "asymmetry": 0.0, "isotope": "75As", "quadrupole_coupling_size_MHz": 141, "highest_NQR_line_MHz": 70.3}, "S1": {"Vzz_1e21_V_per_m2": 14.7, "asymmetry": 0.05, "isotope": "33S", "quadrupole_coupling_size_MHz": 24.7, "highest_NQR_line_MHz": 12.4}, "S2": {"Vzz_1e21_V_per_m2": -12.0, "asymmetry": 0.39, "isotope": "33S", "quadrupole_coupling_size_MHz": 20.1, "highest_NQR_line_MHz": 10.3}}}, "structure": {"cell": {"a": 5.885, "b": 3.595, "c": 14.305}, "sites": [["Cu", "4c", 0.2448, 0.25, 0.1765], ["As", "4c", 0.2477, 0.25, 0.9298], ["S", "4c", 0.1208, 0.25, 0.5969], ["S", "4c", 0.3635, 0.25, 0.3265]], "relaxed_in": "r²SCAN+rVV10", "starting_structure": "a calculated one from the Alexandria database"}, "ground_state": {"method": "r²SCAN+rVV10", "program": "dft", "energy_above_hull_meV_per_atom": 47, "magnetic_order": "none"}, "notes_on_the_results": {"notes": ["By Löwdin's projections, Cu's d orbitals hold 9.75 electrons, and dxy + dx²−y² − (dxz + dyz)/2 − dz² is −0.01, with z along the axis of Vzz. These counts move charge from anions to cations, so they compare only between sites with like neighbours, and to about 0.03 electron. A positive imbalance makes Vzz more positive, but uneven p orbitals, which aren't counted, often outweigh it.", "Where the asymmetry is near 1, Vzz's sign and axis say little."]}, "run_times": {"this_property": ["r²SCAN+rVV10 single point with electric field gradients (16 atoms, 140 k-points): 11 s on 16 vCPUs (AMD EPYC).", "r²SCAN+rVV10 single point (16 atoms, 140 k-points): 15 s on 16 vCPUs (AMD EPYC).", "Together these used 6.9 vCPU-minutes."]}}